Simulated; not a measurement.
{"formula": "FePaGe2O8", "space_group": "I-4m2", "property": "refractive index and optical absorption", "method": {"name": "r²SCAN+U by independent particles, moved to HSE06's gap, without excitons, local fields, phonons or spin–orbit coupling", "program": "dft", "known_error": "We have no test on magnets, and in our tests on 54 other crystals with direct gaps over 1.2 eV, it missed the refractive index measured below the gap by 3% on average."}, "notes": ["In a magnet one shift for all transitions is crude, and those within an ion's own shell, which colour many such crystals, are missing. If p, d or f levels of Pa form a band edge, spin–orbit coupling mixes them, which can brighten a weak or forbidden transition, though not one that parity forbids. r²SCAN+U misplaces the f levels of Pa, so the transitions from or to them are unreliable.", "Spin–orbit coupling, which is left out, narrows the band gap by an estimated 0.23 eV, and may move the onsets by as much.", "The onsets share the error of HSE06's gap. In our tests on 44 magnetic insulators of 3d metals, HSE06 missed the measured gap, mostly an edge of absorption, by 0.7 eV on average, and was usually too wide.", "The remaining notes are on the crystal's structure and ground state.", "Few compounds of Pa have been made, so a missing competing phase is likelier than usual.", "In our tests on oxides, the gap in r²SCAN with a U missed measured ones by 0.5 eV on average, and was about as often too wide as too narrow.", "With spin–orbit coupling a gap in r²SCAN+U is usually too narrow, so it needn't be nearer the real one than the gap without.", "r²SCAN+U can choose the wrong magnetic order, or give one to a crystal that really has none."], "caution": "Some of these results are doubtful; see the notes after them.", "structure": {"cell": {"a": 6.745, "c": 6.416}, "sites": [["Fe", "2a", 0, 0, 0], ["Pa", "2c", 0, 0.5, 0.25], ["Ge", "2b", 0, 0, 0.5], ["Ge", "2d", 0, 0.5, 0.75], ["O", "8i", 0.1856, 0, 0.6865], ["O", "8i", 0.305, 0, 0.0657]], "relaxed_in": "r²SCAN+U (U = 2.5 eV on Fe)", "starting_structure": "a calculated one from the Alexandria database"}, "values": {"refractive_index_at_long_wavelengths": 2.07, "electronic_permittivity": 4.28, "refractive_index_at_589_nm": 2.14, "refractive_index_at_589_nm_by_polarisation": {"across c": 2.13, "along c": 2.16}, "birefringence_at_long_wavelengths": 0.028, "birefringence_at_589_nm": 0.022, "abbe_number": 19, "onset_of_direct_absorption_at_1_per_μm_eV": 3.67, "onset_above_band_gap_eV": 0.07, "onset_of_direct_absorption_at_10_per_μm_eV": 3.78, "direct_absorption_at_589_nm_per_μm": 0, "efficiency_of_an_ideal_solar_cell_0.5_μm_thick_by_direct_absorption_percent": 0.6}, "ground_state": {"method": "r²SCAN+U", "program": "dft", "energy_above_hull_meV_per_atom": 127, "magnetic_order": "antiferromagnetic"}, "notes_on_the_results": {"notes": ["Every transition is moved up by 1.13 eV, which makes the least direct gap 3.67 eV, as in HSE06. The band gap in HSE06 is 3.60 eV, and without phonons nothing is absorbed between the two.", "The transition across r²SCAN+U's least direct gap is weak: its Kane energy 2|p|²/m is 0.06 eV, as a mean over polarisations (0.07 across c and 0.02 along c). Several states lie at each end, and the Kane energy is summed over those at one end. No transition at that point up to 3.0 eV higher has a mean Kane energy of 1 eV.", "The polarisations' onsets lie close together: their spread, from where one reaches 1 per μm to where all do, is 0.03 eV.", "Up to 11 eV, the mean ε₂, smoothed, has peaks of 4.1 at 5.9 eV, 2.8 at 9.0 eV and 3.4 at 10.2 eV.", "The order of its spins splits polarisations that the given structure makes alike, so the spread of the onsets is unsure, and the birefringence may owe something to that order."]}, "run_times": {"this_property": ["HSE06 single point (24 atoms, 32 k-points, spin-polarised): 4.1 min on 16 vCPUs (AMD EPYC).", "r²SCAN+U single point with independent-particle optics, 2 runs (24 atoms, 128 k-points, spin-polarised): 1.9 min (1 k-point for the optics, 71 empty bands) and 49 min (100 empty bands) on 16 vCPUs.", "Together these used 15 vCPU-hours."]}}